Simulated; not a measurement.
{"formula": "KNbPSe5", "space_group": "C2/m", "property": "effective masses", "method": {"name": "r²SCAN+rVV10 without spin–orbit coupling or phonons, as the bare bands' conductivity masses, averaged over each edge's carriers at 300 K", "program": "The DFT code and BoltzTraP2 26.3.1"}, "notes": ["A carrier's mass is the harmonic mean over directions.", "The distance to the next band is the least at one k-point, among the states within 0.1 eV of the edge.", "Coordinates of k are in the reciprocal axes of the conventional cell."], "caution": "Some of these results are doubtful; see the notes after them.", "structure": {"cell": {"a": 18.539, "b": 7.287, "c": 6.661, "beta": 99.36}, "sites": [["K", "4i", 0.2362, 0, 0.2356], ["Nb", "4g", 0, 0.1992, 0], ["P", "4i", 0.3634, 0, 0.7933], ["Se", "4i", 0.0676, 0, 0.7938], ["Se", "4i", 0.2455, 0, 0.7442], ["Se", "4i", 0.4167, 0, 0.1176], ["Se", "8j", 0.0893, 0.2573, 0.3396]], "relaxed_in": "r²SCAN+rVV10", "starting_structure": "a calculated one from the Open Quantum Materials Database"}, "values": {"electron_mass_mₑ": 1.3, "electron_masses_by_direction_mₑ": {"along b": 0.92, "at 7° from [10−1]": 1.0, "at 25° from the normal to the ab plane": 5.5}, "electron_density_of_states_mass_mₑ": 1.6, "effective_density_of_conduction_states_at_300_K_per_cm3": 5.2e+19, "conduction_bottom_at": "Γ", "distance_to_the_next_conduction_band_eV": 0.44, "hole_mass_mₑ": 6.1, "hole_masses_by_direction_mₑ": {"along b": 4.8, "at 11° from a": 5.3, "at 11° from the normal to the ab plane": 10}, "hole_density_of_states_mass_mₑ": 6.4, "effective_density_of_valence_states_at_300_K_per_cm3": 4e+20, "valence_top_at": "near k = (0, 0, 0.23)", "distance_to_the_next_valence_band_eV": 0.69}, "ground_state": {"method": "r²SCAN+rVV10", "program": "dft", "energy_above_hull_meV_per_atom": 18, "magnetic_order": "none"}, "notes_on_the_results": {"notes": ["The gap of these bands, 0.64 eV, is well under HSE06's with spin–orbit coupling, 1.29, so their edges may be other states than the real ones, or have other shapes.", "The remaining notes are on the crystal's structure and ground state.", "At its size, the gap in r²SCAN+rVV10 is typically 20 to 40% too narrow, by our tests, and can be under half the real one."], "on_the_method": {"known_error": "We have no test on bands as narrow as its holes', whose masses depend strongly on the functional, and whose real carriers often hop as small polarons."}}, "run_times": {"this_property": ["r²SCAN+rVV10 single point with band energies, 6 runs (16 atoms, 60 k-points): from 8 s (bands at 1 k-point) to 2.3 min (bands at 320 k-points) on 16 vCPUs (Intel Xeon), summing to 4.8 min.", "BoltzTraP2, band interpolation and Boltzmann transport (16 atoms, 3 bands, 548 irreducible k-points): 5 s on 4 vCPUs (Intel Xeon).", "Together these used 77 vCPU-minutes."]}}